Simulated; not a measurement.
{"title": "Co-reactant's ligand exchange, on hydroxylated anatase TiO₂(001), with 4.7 terminal OH per nm²: first TiCl₄ binds at O–H and loses Cl as HCl; then the grafted group loses Cl as HCl to another O–H; and in this step H₂O replaces the grafted group's Cl with OH, releasing HCl", "sort": "co-reactant's ligand exchange", "process": "Steps of this sort occur in a co-reactant's half-cycle of atomic layer deposition. These molecules and this surface are one of many combinations that were calculated for comparison, and need not be a working process.", "equation": "(O)₂TiCl₂* + H₂O → (O)₂TiCl(OH)* + HCl", "notation": "A star marks what is bound to the surface. The atoms before a grafted atom count the surface's hydrogens that its ligands have taken, and it may be bonded to more.", "surface": "hydroxylated anatase TiO₂(001), with 4.7 terminal OH per nm², carrying the product of O–H* + TiCl₄ → O–TiCl₃* + HCl, and then of O–H* + O–TiCl₃* → (O)₂TiCl₂* + HCl. Its Ti atom is bonded to two O of the face's own", "molecules": ["TiCl₄, titanium tetrachloride", "H₂O, water", "HCl, hydrogen chloride"], "series": [{"series": "on several surfaces: first TiCl₄ binds at X–H and loses Cl as HCl; then the grafted group loses Cl as HCl to another X–H; and in this step H₂O replaces the grafted group's Cl with OH, releasing HCl", "what_changes": "the surface", "here": "hydroxylated anatase TiO₂(001), with 4.7 terminal OH per nm²"}, {"series": "on hydroxylated anatase TiO₂(001), with 4.7 terminal OH per nm²: first TiL₄ binds at O–H and loses L as HL; then the grafted group loses L as HL to another O–H; and in this step H₂O replaces the grafted group's L with OH, releasing HL", "what_changes": "the ligand L", "here": "Cl"}, {"series": "on hydroxylated anatase TiO₂(001), with 4.7 terminal OH per nm²: H₂O replaces one Cl of grafted TiCl₄", "what_changes": "the number of ligands lost to the surface before", "here": 2}], "method": {"slab": "The slab was cut from the bulk crystal, with 4 trilayers, of which the lowest 2 are held. Split water has opened every third row of its Ti–O–Ti bridges, at places that were sought with the learned potential PET-MAD and ranked in r²SCAN+rVV10. Its back has the same ending, which is held too. The cell has r²SCAN+rVV10's own lattice constants. The spacing of the opened rows is this cell's, and the slab leaves out the real clean face's reconstruction. One OH in six gives no hydrogen bond. For this record DFT relaxed all but the 63 held atoms of the slab's 127 (Ti₃₇H₁₀O₇₈Cl₂), in a periodic cell of 11.33 by 11.33 Å at 90° (1.28 nm²) that is 27.5 Å high.", "dft": "Plane-wave PAW DFT in our DFT code, with a cutoff of 540 eV (around which the plane waves fade out), a 2×2 mesh of k-points shifted from Γ by 0.5 and 0.5 of a step, Gaussian smearing of 0.01 eV and a dipole correction. Each gas is one molecule in a box, at the same cutoff. Structures were converged on r²SCAN+rVV10's own forces, to 0.03 eV/Å unless a doubt says otherwise, by our optimiser, in which a learned potential only chooses the next point. Each energy is then a single point with a search for lower electronic states, magnetic ones included. The values in HSE06-D3(BJ), rev-vdW-DF2, RPBE and ωB97M-V are such single points on r²SCAN+rVV10's structures, and not those methods' own minima or saddles. RPBE has no dispersion term, so can put a state that dispersion binds, as it does a large adsorbed molecule, far too high.", "search": "Paths were searched with the potential PET-MAD (PET-MAD-S 1.6, learned from r²SCAN without spin), with D3(BJ) added. From 6 choices of reacting atoms it relaxed 222 poses with the bonds half made, tried to climb from 32 of them to saddles, and drove the bonds from 20 other starts, and found 36 paths, repeats included. The choices were of these sorts: at the grafted Ti, with the molecule's hydrogen going straight to the Cl; at the grafted Ti, with the molecule's proton passed on by an OH bonded to one Ti. A second learned potential made 154 further searches for saddles and relaxed 200 poses of the adsorbed gas. 6 of the lowest paths were then tried in DFT. The record gives one that runs downhill from the gas if there is one, and otherwise the lowest, preferring those without side reactions. Each saddle has a negative curvature in DFT, and was followed down on both sides. A lower path, or another reaction altogether, may exist. Any barrier between the gas and the path's start wasn't searched for in DFT.", "zero_point_terms": "They are harmonic, from the vibrations of 8 atoms at and around the reacting bonds, with all the others held. Each is for r²SCAN+rVV10's own states, and needn't suit a method whose value is between others.", "warnings": "The optimiser's points go through the program's interface for dynamics, which can warn of a trajectory's energy whenever the search jumps to an unrelated structure. A real change of electronic state at a given structure shows against its single point, and is then listed as a doubt."}, "known_errors": ["This sort of step missed our check against measurements. Against 4 measured apparent activation energies, of silanes with silica's OH and of water with Al–CH₃, with zero-point terms added, r²SCAN+rVV10 was off by 0.27 eV on average (31% of their mean size), and too low in 2. On the same structures the error was 0.26 eV (30%) in HSE06-D3(BJ), 0.28 eV (33%) in rev-vdW-DF2, 0.48 eV (56%) in RPBE. Of 5 differences over 0.3 eV between those cases, r²SCAN+rVV10 had the right sign in 3, and was off by 0.45 eV (55%) on average. One reference was measured in supercritical CO₂, and one is our slope through two measured rates. No barrier of a metal precursor, or on a nitride, was checked. As a rough test of energies, one molecule's ligand exchanges in r²SCAN+rVV10 released this share of a whole cycle's measured heat, which includes the film's condensation: 72% for Al₂O₃.", "In 97 random steps of this kind, searched with one potential, a second search with twice the tries found a path more than 0.1 eV lower, or one with no barrier, in 16, where barriers averaged 0.9 eV. Three slower ones hadn't ended, and neither search can find a mechanism that wasn't among its routes.", "On our structures, mostly of non-metals, VASP's single points repeated 133 of r²SCAN+rVV10's barriers to 0.008 eV on average (1% of their mean size), and 159 reaction energies to 0.012 eV (1%). A finer k-mesh moved such values by under 0.01 eV on average (under 1%), and by 0.17 eV at most.", "Energies are electronic ones, extrapolated to no smearing, with no zero-point, thermal or entropy terms and no spin–orbit coupling. They hold for this slab and coverage, and the slab's size wasn't varied for this case."], "reacting_bonds": {"site_and_mechanism": "at the grafted Ti, with the molecule's hydrogen going straight to the Cl", "bonds_to_form": ["H129–Cl126", "Ti125–O128"], "bonds_to_break": ["O128–H129"], "bonds_free_to_break_or_stay": ["Ti125–Cl126"]}, "outcome": "One saddle was found on the path. The path's largest rise is from the path's start to the products apart.", "values": [{"quantity": "barrier", "definition": "The energy of the saddle less that of the path's start.", "eV": {"r²SCAN+rVV10": 0.63, "HSE06-D3(BJ)": 0.59, "rev-vdW-DF2": 0.54, "RPBE": 0.41, "ωB97M-V": 0.71}, "agreement": "The slab's 4 methods with dispersion span 0.17 eV, or 27% of r²SCAN+rVV10's value.", "zero_point_term_to_add_eV": {"r²SCAN+rVV10": -0.09}}, {"quantity": "saddle's energy from the gas", "definition": "The energy of the saddle less that of the reactants apart. It's negative where the saddle lies below the gas's level.", "eV": {"r²SCAN+rVV10": -0.14, "HSE06-D3(BJ)": -0.07, "rev-vdW-DF2": -0.11, "RPBE": 0.23, "ωB97M-V": 0.08}, "agreement": "The slab's 4 methods with dispersion disagree on the sign, and span 0.22 eV, or 157% of r²SCAN+rVV10's value. RPBE, without dispersion, has the opposite sign to r²SCAN+rVV10.", "zero_point_term_to_add_eV": {"r²SCAN+rVV10": 0.03}}, {"quantity": "reverse barrier", "definition": "The energy of the saddle less that of the path's end.", "eV": {"r²SCAN+rVV10": 0.06, "HSE06-D3(BJ)": 0.09, "rev-vdW-DF2": 0.09, "RPBE": 0.18, "ωB97M-V": 0.17}, "agreement": "The slab's 4 methods with dispersion span 0.11 eV.", "zero_point_term_to_add_eV": {"r²SCAN+rVV10": 0.04}}, {"quantity": "largest rise", "definition": "Each method's own largest rise from one state to a later one, between the reactants and the products, among the states that it calculated. In r²SCAN+rVV10 it's from the path's start to the products apart.", "eV": {"r²SCAN+rVV10": 0.96, "HSE06-D3(BJ)": 0.92, "rev-vdW-DF2": 0.84, "RPBE": 0.41, "ωB97M-V": 0.81}, "agreement": "The slab's 4 methods with dispersion span 0.15 eV, or 16% of r²SCAN+rVV10's value.", "zero_point_term_to_add_eV": {"r²SCAN+rVV10": -0.18}}, {"quantity": "adsorption energy", "definition": "The energy of the path's start less that of the reactants apart. It's negative where the gas binds, before it reacts. Only places near the reacting sites were searched.", "eV": {"r²SCAN+rVV10": -0.77, "HSE06-D3(BJ)": -0.66, "rev-vdW-DF2": -0.65, "RPBE": -0.17, "ωB97M-V": -0.63}, "agreement": "The slab's 4 methods with dispersion agree on the sign, and span 0.14 eV, or 18% of r²SCAN+rVV10's value. RPBE, without dispersion, has the same sign as r²SCAN+rVV10.", "zero_point_term_to_add_eV": {"r²SCAN+rVV10": 0.12}}, {"quantity": "reaction energy", "definition": "The energy of the products apart less that of the reactants apart. It's negative where the step releases energy. The surface after was relaxed from this path's end, and may not be in its lowest form.", "eV": {"r²SCAN+rVV10": 0.19, "HSE06-D3(BJ)": 0.26, "rev-vdW-DF2": 0.19, "RPBE": 0.23, "ωB97M-V": 0.18}, "agreement": "The slab's 4 methods with dispersion agree on the sign, and span 0.08 eV, or 42% of r²SCAN+rVV10's value. RPBE, without dispersion, has the same sign as r²SCAN+rVV10.", "zero_point_term_to_add_eV": {"r²SCAN+rVV10": -0.06}}, {"quantity": "reaction energy before anything leaves", "definition": "The energy of the path's end less that of the reactants apart.", "eV": {"r²SCAN+rVV10": -0.2, "HSE06-D3(BJ)": -0.16, "rev-vdW-DF2": -0.2, "RPBE": 0.06, "ωB97M-V": -0.09}, "agreement": "The slab's 4 methods with dispersion agree on the sign, and span 0.11 eV, or 55% of r²SCAN+rVV10's value. RPBE, without dispersion, has the opposite sign to r²SCAN+rVV10.", "zero_point_term_to_add_eV": {"r²SCAN+rVV10": -0.01}}, {"quantity": "desorption energy of what leaves", "definition": "The energy of the products apart less that of the path's end. It includes the surface's relaxation afterwards, and no barrier to it was searched for.", "eV": {"r²SCAN+rVV10": 0.4, "HSE06-D3(BJ)": 0.42, "rev-vdW-DF2": 0.39, "RPBE": 0.17, "ωB97M-V": 0.27}, "agreement": "The slab's 4 methods with dispersion agree on the sign, and span 0.15 eV, or 37% of r²SCAN+rVV10's value. RPBE, without dispersion, has the same sign as r²SCAN+rVV10.", "zero_point_term_to_add_eV": {"r²SCAN+rVV10": -0.05}}], "rate_constants": {"about": "log₁₀ of rates in s⁻¹ over one saddle at one site, by harmonic transition-state theory. Each takes its method's energies, and r²SCAN+rVV10's quantum vibrations of the atoms that the zero-point terms cover, with those under 50 cm⁻¹ raised to that. The spread is that of the methods with dispersion. It isn't the whole error, since tunnelling, other paths, anharmonic motion and the other atoms' entropy are left out. None is given where a barrier is too low for the theory, or from a molecule that the method binds by under 3kT. They haven't been checked against measurements, and aren't rates of growth or etching.", "tables": [{"of": "From the gas over the saddle. It's for a free site and an ideal gas at 1 Torr, and holds while adsorbed molecules mostly desorb again. None is given where they would mostly fill the site. The products lie above this saddle, so the whole step can be far slower.", "rates": [{"celsius": 100, "log10_per_second": {"r²SCAN+rVV10": 3.4, "HSE06-D3(BJ)": 2.4, "rev-vdW-DF2": 3.0, "RPBE": -1.7, "ωB97M-V": 0.4}, "spread_in_decades": 3.0}, {"celsius": 200, "log10_per_second": {"r²SCAN+rVV10": 2.9, "HSE06-D3(BJ)": 2.1, "rev-vdW-DF2": 2.6, "RPBE": -1.1, "ωB97M-V": 0.5}, "spread_in_decades": 2.4}, {"celsius": 300, "log10_per_second": {"r²SCAN+rVV10": 2.6, "HSE06-D3(BJ)": 2.0, "rev-vdW-DF2": 2.3, "RPBE": -0.7, "ωB97M-V": 0.6}, "spread_in_decades": 2.0}, {"celsius": 400, "log10_per_second": {"r²SCAN+rVV10": 2.4, "HSE06-D3(BJ)": 1.9, "rev-vdW-DF2": 2.2, "RPBE": -0.4, "ωB97M-V": 0.7}, "spread_in_decades": 1.7}]}, {"of": "From the path's start over the saddle. The molecule can desorb instead, so this doesn't rank gases by how readily they react. The products lie above this saddle, so the whole step can be far slower.", "rates": [{"celsius": 100, "log10_per_second": {"r²SCAN+rVV10": 5.3, "HSE06-D3(BJ)": 5.8, "rev-vdW-DF2": 6.5, "RPBE": null, "ωB97M-V": 4.2}, "spread_in_decades": 2.3}, {"celsius": 200, "log10_per_second": {"r²SCAN+rVV10": 6.9, "HSE06-D3(BJ)": 7.2, "rev-vdW-DF2": 7.8, "RPBE": null, "ωB97M-V": 6.0}, "spread_in_decades": 1.8}, {"celsius": 300, "log10_per_second": {"r²SCAN+rVV10": 7.8, "HSE06-D3(BJ)": 8.1, "rev-vdW-DF2": 8.6, "RPBE": null, "ωB97M-V": 7.1}, "spread_in_decades": 1.5}, {"celsius": 400, "log10_per_second": {"r²SCAN+rVV10": 8.5, "HSE06-D3(BJ)": 8.8, "rev-vdW-DF2": 9.2, "RPBE": null, "ωB97M-V": 7.9}, "spread_in_decades": 1.3}]}, {"of": "Backwards from the path's end over the saddle. The molecule can desorb instead, so this doesn't rank gases by how readily they react.", "rates": [{"celsius": 100, "log10_per_second": {"r²SCAN+rVV10": 10.6, "HSE06-D3(BJ)": 10.3, "rev-vdW-DF2": 10.2, "RPBE": 9.0, "ωB97M-V": 9.1}, "spread_in_decades": 1.5}, {"celsius": 200, "log10_per_second": {"r²SCAN+rVV10": 10.8, "HSE06-D3(BJ)": 10.6, "rev-vdW-DF2": 10.5, "RPBE": null, "ωB97M-V": 9.7}, "spread_in_decades": 1.1}, {"celsius": 300, "log10_per_second": {"r²SCAN+rVV10": 11.0, "HSE06-D3(BJ)": 10.7, "rev-vdW-DF2": 10.7, "RPBE": null, "ωB97M-V": 10.0}, "spread_in_decades": 1.0}, {"celsius": 400, "log10_per_second": {"r²SCAN+rVV10": 11.0, "HSE06-D3(BJ)": 10.9, "rev-vdW-DF2": 10.8, "RPBE": null, "ωB97M-V": 10.2}, "spread_in_decades": 0.8}]}]}, "notes": ["A separate search over sites and conformers found no product of this equation alone that lies more than 0.05 eV below this path's."], "states": {"about": "All of these are r²SCAN+rVV10's, unless a key names another method. An atom's number is its place in the cell, and a bonded neighbour is any atom within about 1.3 times the sum of the covalent radii, which at a saddle can be a mere contact. Energies count from the surface before the step, with any arriving gas far away. An imaginary wavenumber is from DFT's curvature along a direction that the optimiser's model gave, so its size is a lower limit. Stiff vibrations are the harmonic ones above 1300 cm⁻¹, of the atoms around the reacting bonds alone. A slab's gap and edges are those of the whole thin slab at its k-points, surface states and underside included, so they aren't the material's own. Those points omit Γ, so they can overstate even the slab's gap, and serve only to compare states. Where a molecule has no bound empty level, its LUMO is a state of its box. The dipole is the whole cell's, and is positive where its positive end is on top.", "in_order": [{"state": "the surface before the step", "is": "a minimum", "lengths_Å": {"Ti125–Cl126": 2.22}, "bonded_neighbours_Å": {"Ti125": "O116 1.76, O122 1.76, Cl127 2.22, Cl126 2.22", "Cl126": "Ti125 2.22"}, "bader_charges_e": {"Ti125": 2.17, "Cl126": -0.58}, "gap_eV": {"r²SCAN+rVV10": 3.08, "HSE06-D3(BJ)": 4.2}, "band_edges_from_the_vacuum_eV": {"r²SCAN+rVV10": {"highest_filled": -8.23, "lowest_empty": -5.15}, "HSE06-D3(BJ)": {"highest_filled": -8.99, "lowest_empty": -4.79}}, "dipole_e_Å": -0.17}, {"state": "the arriving gas", "is": "a molecule of H₂O", "lengths_Å": {"O128–H129": 0.96}, "stiff_vibrations_per_cm": [1642, 3811, 3913], "bonded_neighbours_Å": {"O128": "H129 0.96, H130 0.96", "H129": "O128 0.96"}, "bader_charges_e": {"O128": -1.13, "H129": 0.57}, "homo_lumo_gap_eV": {"r²SCAN+rVV10": 7.22, "HSE06-D3(BJ)": 7.97}}, {"state": "the path's start", "is": "a minimum", "energy_eV": -0.77, "lengths_Å": {"H129–Cl126": 2.49, "Ti125–O128": 2.13, "O128–H129": 0.97, "Ti125–Cl126": 2.36}, "stiff_vibrations_per_cm": [1653, 3031, 3752], "bonded_neighbours_Å": {"Ti125": "O116 1.78, O122 1.82, O128 2.13, Cl127 2.20, Cl126 2.36", "Cl126": "Ti125 2.36", "O128": "H129 0.97, H130 1.00, Ti125 2.13", "H129": "O128 0.97"}, "bader_charges_e": {"Ti125": 2.23, "Cl126": -0.65, "O128": -1.22, "H129": 0.61, "sum over the atoms from the gas": 0.05}, "gap_eV": {"r²SCAN+rVV10": 2.87, "HSE06-D3(BJ)": 3.91}, "dipole_e_Å": -0.11}, {"state": "the saddle", "is": "a saddle", "energy_eV": -0.14, "lengths_Å": {"H129–Cl126": 1.71, "Ti125–O128": 1.93, "O128–H129": 1.09, "Ti125–Cl126": 3.55}, "angles_deg": {"O128–H129–Cl126": 163, "Ti125–Cl126–H129": 39, "H129–O128–Ti125": 106, "Cl126–Ti125–O128": 51}, "imaginary_wavenumber_per_cm": 55, "stiff_vibrations_per_cm": [1508, 1819, 3070], "bonded_neighbours_Å": {"Ti125": "O122 1.74, O116 1.76, O128 1.93, Cl127 2.20", "Cl126": "none", "O128": "H130 1.00, H129 1.09, Ti125 1.93", "H129": "O128 1.09"}, "bader_charges_e": {"Ti125": 2.24, "Cl126": -0.67, "O128": -1.23, "H129": 0.59}, "gap_eV": {"r²SCAN+rVV10": 1.89, "HSE06-D3(BJ)": 2.84}, "dipole_e_Å": -0.49}, {"state": "the path's end", "is": "a minimum", "energy_eV": -0.2, "lengths_Å": {"H129–Cl126": 1.35, "Ti125–O128": 1.84, "O128–H129": 1.56, "Ti125–Cl126": 4.15}, "stiff_vibrations_per_cm": [2010, 3482], "bonded_neighbours_Å": {"Ti125": "O122 1.76, O116 1.78, O128 1.84, Cl127 2.23", "Cl126": "H129 1.35", "O128": "H130 0.98, Ti125 1.84", "H129": "Cl126 1.35"}, "bader_charges_e": {"Ti125": 2.24, "Cl126": -0.46, "O128": -1.18, "H129": 0.44}, "gap_eV": {"r²SCAN+rVV10": 3.06, "HSE06-D3(BJ)": 4.12}, "dipole_e_Å": -0.3}, {"state": "the surface after the step", "is": "a minimum", "lengths_Å": {"Ti125–O128": 1.81}, "stiff_vibrations_per_cm": [3589], "bonded_neighbours_Å": {"Ti125": "O122 1.77, O116 1.78, O128 1.81, Cl127 2.23", "O128": "H130 0.97, Ti125 1.81"}, "bader_charges_e": {"Ti125": 2.24, "O128": -1.18}, "gap_eV": {"r²SCAN+rVV10": 3.1, "HSE06-D3(BJ)": 4.23}, "band_edges_from_the_vacuum_eV": {"r²SCAN+rVV10": {"highest_filled": -8.27, "lowest_empty": -5.17}, "HSE06-D3(BJ)": {"highest_filled": -9.04, "lowest_empty": -4.81}}, "dipole_e_Å": -0.18}, {"state": "the leaving gas", "is": "a molecule of HCl", "lengths_Å": {"H129–Cl126": 1.28}, "stiff_vibrations_per_cm": [2973], "bonded_neighbours_Å": {"Cl126": "H129 1.28", "H129": "Cl126 1.28"}, "bader_charges_e": {"Cl126": -0.29, "H129": 0.29}, "homo_lumo_gap_eV": {"r²SCAN+rVV10": 7.78, "HSE06-D3(BJ)": 8.29}}]}, "structures": {"about": "Positions in Å of the reacting groups and the atoms that hold them, with the vacuum along +z. The slab is periodic in its plane, so two bonded atoms may be printed a cell apart. The minima and saddles are r²SCAN+rVV10's.", "the path's start": "O116 0.10 5.06 16.99; O122 -0.14 2.46 16.92; Ti125 -0.30 3.77 18.16; Cl126 -1.69 5.27 19.35; Cl127 1.47 3.58 19.45; O128 -1.85 2.46 18.82; H129 -2.36 2.88 19.53; H130 -2.52 2.27 18.10", "the saddle": "O116 -0.12 5.05 17.02; O122 0.13 2.33 17.03; Ti125 -0.16 3.67 18.11; Cl126 -2.66 5.75 19.53; Cl127 1.43 3.84 19.63; O128 -1.90 3.19 18.79; H129 -2.33 4.10 19.20; H130 -2.57 2.76 18.19", "the path's end": "O116 -0.09 5.11 17.06; O122 0.12 2.35 16.98; Ti125 -0.11 3.68 18.12; Cl126 -3.26 5.67 19.95; Cl127 1.54 3.87 19.59; O128 -1.77 3.43 18.86; H129 -2.55 4.59 19.55; H130 -2.43 2.89 18.37"}, "run_times": ["search for the lowest product with the learned potential PET-MAD and D3(BJ), 3 runs (129 to 131 atoms): 517 to 958 s each on 16 vCPUs (AMD EPYC).", "first guesses at the step's saddles with the learned potential PET-MAD and D3(BJ), 3 runs (129 to 131 atoms): 364 to 884 s each on 16 vCPUs (AMD EPYC, Intel Xeon).", "relaxations with a learned potential, and not DFT, 4 runs (127 to 130 atoms): 12 to 53 s each on one shared H100.", "checks of the proposed structures with the learned potential PET-MAD and D3(BJ), 4 runs (129 to 131 atoms): 49 to 514 s each on 8 vCPUs (AMD EPYC, Intel Xeon).", "r²SCAN+rVV10 relaxation in our DFT code, with the learned potential PET-MAD choosing the steps, 20 runs (126 to 130 atoms): 73 to 328 s each on 16 vCPUs (AMD EPYC, Intel Xeon, Intel Xeon 6975P-C).", "r²SCAN+rVV10 single point in our DFT code, with a search for lower electronic states, 23 runs (126 to 130 atoms): 210 to 1,151 s each on 16 vCPUs (AMD EPYC, Intel Xeon).", "r²SCAN+rVV10 relaxation of a molecule in our DFT code, with the learned potential PET-MAD choosing the steps, 3 runs (2 to 5 atoms): 12 to 19 s each on 8 vCPUs (AMD EPYC).", "r²SCAN+rVV10 single point of a molecule in our DFT code, with a search for lower electronic states, 3 runs (2 to 5 atoms): 15 to 27 s each on 8 vCPUs (AMD EPYC).", "search for the step's paths with the learned potential PET-MAD and D3(BJ) (130 atoms): 6,891 s on 16 vCPUs (AMD EPYC).", "searches for saddles and their ends with a learned potential, and not DFT, 3 runs (130 atoms): 36 to 366 s each on one shared H100.", "turning groups about their bonds, with no energies: 4 s on 4 vCPUs (AMD EPYC).", "r²SCAN+rVV10 search for saddles and their ends in our DFT code, with the learned potential PET-MAD choosing the steps (130 atoms): 1,949 s on 16 vCPUs (AMD EPYC).", "rev-vdW-DF2 single point of a molecule in our DFT code, with a search for lower electronic states, 2 runs (2 to 3 atoms): 11 to 34 s each on 8 vCPUs (AMD EPYC, Intel Xeon).", "RPBE single point of a molecule in our DFT code, with a search for lower electronic states, 2 runs (2 to 3 atoms): 6 to 24 s each on 8 vCPUs (AMD EPYC, Intel Xeon).", "HSE06-D3(BJ) single point of a molecule in our DFT code, with a search for lower electronic states, 2 runs (2 to 3 atoms): 12 to 17 s each on 8 vCPUs (AMD EPYC, Intel Xeon).", "ωB97M-V single point of a molecule in our DFT code, with a search for lower electronic states, 2 runs (2 to 3 atoms): 34 to 64 s each on 8 vCPUs (AMD EPYC, Intel Xeon).", "rev-vdW-DF2 single point in our DFT code, with a search for lower electronic states (127 atoms): 134 s on 16 vCPUs (AMD EPYC).", "RPBE single point in our DFT code, with a search for lower electronic states (127 atoms): 114 s on 16 vCPUs (AMD EPYC).", "HSE06-D3(BJ) single point in our DFT code, with a search for lower electronic states (127 atoms): 35 s on one H100.", "ωB97M-V single point in our DFT code, with a search for lower electronic states (127 atoms): 97 s on one H100.", "rev-vdW-DF2 single points on 4 structures in our DFT code, with a search for lower electronic states (130 atoms): 878 s on 16 vCPUs (AMD EPYC).", "RPBE single points on 4 structures in our DFT code, with a search for lower electronic states (130 atoms): 779 s on 16 vCPUs (Intel Xeon).", "HSE06-D3(BJ) single points on 4 structures in our DFT code, with a search for lower electronic states (130 atoms): 137 s on one H100.", "ωB97M-V single points on 4 structures in our DFT code, with a search for lower electronic states (130 atoms): 385 s on one H100.", "r²SCAN+rVV10 force constants by finite differences in our DFT code, 5 runs (127 to 130 atoms): 647 to 1,850 s each on 16 vCPUs (AMD EPYC, Intel Xeon).", "r²SCAN+rVV10 force constants by finite differences in our DFT code, 2 runs (2 to 3 atoms): 35 to 47 s each on 8 vCPUs (AMD EPYC, Intel Xeon)."]}